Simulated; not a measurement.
{"formula": "CsCeS2", "space_group": "R-3m", "property": "band gap", "method": {"name": "HSE06, without phonons or spin–orbit coupling", "program": "dft", "known_error": "We have no test on such magnets, and in our tests on 44 magnetic insulators of 3d metals HSE06 missed the measured gap by 0.7 eV on average."}, "notes": ["Coordinates of k are in the reciprocal axes of the conventional cell.", "The remaining notes are on the crystal's structure and ground state.", "r²SCAN leaves the 4f electron of trivalent Ce at the Fermi level, which can make an insulator a metal. A partly filled 4f shell has several states in r²SCAN, and a calculation can end in one that is up to 0.1 eV per atom above the lowest.", "r²SCAN+rVV10 can choose the wrong magnetic order, or give one to a crystal that really has none."], "caution": "The crystal's structure or ground state is in some doubt; see the notes after the results.", "structure": {"cell": {"a": 4.258, "c": 24.072}, "sites": [["Cs", "3a", 0, 0, 0], ["Ce", "3b", 0, 0, 0.5], ["S", "6c", 0, 0, 0.2292]], "relaxed_in": "r²SCAN+rVV10", "starting_structure": "a calculated one from the Materials Project"}, "values": {"band_gap_eV": 2.83, "gap_type": "direct", "valence_top_at": "zone-boundary point k = (0, 0.5, 1)", "conduction_bottom_at": "zone-boundary point k = (0, 0.5, 1)", "least_direct_gap_eV": 2.83}, "ground_state": {"method": "r²SCAN+rVV10", "program": "dft", "energy_above_hull_meV_per_atom": 0, "band_gap_eV": 0.65, "magnetic_order": "ferromagnetic", "kind_of_order_is_decided_in_this_method": false}, "notes_on_the_results": {"notes": ["Both edges belong to the majority spin.", "The valence bands are as high at a point near k = (0.34, 0.34, 0), to within 0.01 eV.", "The remaining notes are on the crystal's structure and ground state.", "The magnetic order is undecided, since the lowest states are too close to rank with confidence.", "The gap depends on the order: in r²SCAN+rVV10 and on the same k-points, another state, with opposed spins and no net moment, has a gap that is 0.05 eV wider."]}, "run_times": {"this_property": ["HSE06 single point with band energies (4 atoms, 50 k-points, bands at 3 k-points, spin-polarised): 29 s on 16 vCPUs (AMD EPYC)."]}}